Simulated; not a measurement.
{"formula": "Ag(HF2)F2", "space_group": "Cmcm", "property": "spin–orbit splittings at the band edges", "method": {"name": "r²SCAN with spin–orbit coupling", "program": "dft", "known_error": "In our tests on 11 semiconductors with no atom heavier than tellurium, r²SCAN's split-off energies were typically 5% under the measured ones (in Carrier and Wei, arXiv:cond-mat/0403409), while its gaps are usually too narrow, and its spin splittings have had only one test against measurement (Sakano et al., arXiv:1205.3005)."}, "notes": ["The bands, and so the gap, were made self-consistent with spin–orbit coupling, with no atom moved.", "The crystal has an inversion, which with time reversal keeps every level twofold, so no band's spins are split.", "Coordinates of k are in the reciprocal axes of the conventional cell.", "The remaining notes are on the crystal's structure and ground state.", "In our tests on oxides and fluorides of Cu or Ag that is beyond divalent, the gap in r²SCAN+rVV10 was typically 45 to 65% narrower than HSE06's, which may itself be too wide."], "values": {"r²SCAN_gap_without_the_coupling_eV": 1.42, "r²SCAN_gap_with_the_coupling_eV": 1.41, "valence_top_at": "near k = (0.48, 0.27, 0.5)", "conduction_bottom_at": "near k = (0.5, 0, 0.4)", "valence_spin_splitting_meV": 0, "valence_spin_splitting_coefficient_α_eV_Å": 0, "conduction_spin_splitting_meV": 0, "conduction_spin_splitting_coefficient_α_eV_Å": 0}, "structure": {"cell": {"a": 5.06, "b": 11.479, "c": 4.921}, "sites": [["Ag", "4c", 0, 0.1845, 0.25], ["H", "4c", 0, 0.5715, 0.25], ["F", "8g", 0.2249, 0.5609, 0.25], ["F", "8g", 0.2438, 0.8041, 0.25]], "relaxed_in": "r²SCAN+rVV10", "starting_structure": "a calculated one from the Alexandria database"}, "ground_state": {"method": "r²SCAN+rVV10", "program": "dft", "energy_above_hull_meV_per_atom": 48, "magnetic_order": "none"}, "notes_on_the_results": {"notes": ["Without the coupling, neither edge is a threefold level that lies clear of the other bands, so no split-off energy is given.", "The remaining notes are on the crystal's structure and ground state.", "The crystal's relaxation began in space group C2/c with 12 atoms in the primitive cell, and ended within 0.03 Å of the higher symmetry of space group Cmcm."]}, "run_times": {"this_property": ["r²SCAN single point, 2 runs (12 atoms): 6 s (64 k-points) and 14 s (256 k-points) on 4 vCPUs (Intel Xeon).", "r²SCAN single point with band energies (12 atoms, 64 k-points, bands at 131 k-points): 7 s on 16 vCPUs (Intel Xeon).", "r²SCAN single point with band energies, 2 runs (12 atoms, 64 k-points): 8 s (bands at 22 k-points) and 13 s (bands at 17 k-points) on 4 vCPUs (Intel Xeon).", "r²SCAN+SOC single point with band energies (12 atoms, 64 k-points, with a search for the band edges over many further k-points): 13 s on 16 vCPUs (Intel Xeon).", "Together these used 8.1 vCPU-minutes."]}}